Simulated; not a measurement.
{"property": "capture of carriers at a defect's level", "host": "Hf₀.₅Zr₀.₅O₂ in hafnia's polar orthorhombic form, with Hf and Zr in alternate (001) planes", "formula": "HfZrO4", "space_group": "Pc", "defect": "Ti on a site of Hf next to an interstitial H", "symbol": "Ti_Hf–H_i", "level": "(0/-1)", "method": "Every value is calculated by DFT, and not measured, in our plane-wave PAW DFT code. Each is under its method's name: the screened hybrid HSE06; DD-r²SCAN, which is r²SCAN with a share of 1/ε∞ = 0.205 of unscreened exact exchange; the middle-range hybrid HISS; or plain r²SCAN, whose gap is too narrow. The cell has 144 sites, on r²SCAN's lattice, with one mean-value k-point and smooth cutoffs centred on 510 eV (HSE06 and HISS) and 540 eV (DD-r²SCAN and r²SCAN). Each charge's start came from a search of many sites, shapes and spins in r²SCAN and HSE06, on an earlier build. HSE06 relaxed those starts. To find two states that a downhill path joins, one charge's structure is then given the other charge and relaxed. Each method relaxed both states at those spins, and followed each along the line through the minima, with closed shells kept unpolarised. Lower electronic states were searched for at both minima's structures, and not at the other points. The points take a looser SCF tolerance than the default, which moved a test's energy by under 0.2 meV. Where the carrier leaves its orbital on the defect, the difference of the two curves is extended as a straight line. Levels have Kumagai and Oba's correction (Phys. Rev. B 89, 195205), and count from that method's own band edges. The ions beyond the cell are added, as a second vibration that a point charge displaces, to the relaxation energies, Huang–Rhys factors, light, barriers and cross-sections. Cross-sections follow Alkauskas, Yan and Van de Walle (Phys. Rev. B 90, 075202), on each method's anharmonic curves. All take HSE06's electron–phonon coupling with the bands within 26 meV of the edge, uncorrected for the cell's charge, and a point charge's Sommerfeld factor at HSE06's harmonic mean mass. That analysis is by our own code. There is no spin–orbit coupling, dispersion term, vibrational entropy or narrowing of the gap by vibrations.", "lab_check": {"result": "This kind missed most of the marks that were set before it was compared with measurements. Only its levels passed. The figures are HSE06's, mostly for Si, Ge and GaN, and no gate oxide or silicon nitride was checked.", "levels": "Passed in HSE06 and DD-r²SCAN, and missed in the other two. 55 of 57 were found, and missed by 0.13 eV on average (10% of the gap), and by up to 0.67. DD-r²SCAN's missed by 0.13, HISS's by 0.18 and r²SCAN's by 0.28. Differences within a host missed by 0.14 eV, which is 90% of their mean size, though those over 0.2 eV had the right sign in 93% of pairs. The only three in oxides (Ga₂O₃ and ZnO) were all about 0.4 eV too shallow (34 to 71% of their depth). HSE06's gaps of GaN and AlN are 8% too narrow, and the other hybrids' 5 to 16% too wide. Oxides' gaps may be further off.", "relaxation_energies": "Missed. 20 were too large by 0.17 eV on average (53% of the measured mean), as an offset and not a factor, and the other hybrids' were larger still. In GaN about 0.07 eV of that comes from how the measured ones are defined. Changes within a host were good to 28%, and those over 0.1 eV had the right sign in 96% of pairs. Ten phonon energies were 37% too low, largely as they leave out the ions beyond the cell.", "light": "Missed. All 16 energies were too low, by 0.45 eV on average (17%; DD-r²SCAN's missed by 12% and HISS's by 11%) and by up to 1.3 in ZnO, though changes over 0.2 eV within a host all had the right sign. Ten widths in GaN were within 11% on average, but their order was unreliable.", "cross_sections": "Missed badly. 30 of 44 got a value. The 16 that release under three times their relaxation energy were off by a median factor of 10, and by up to 10⁵. The other 14 were off by a median factor of about 6,000, and by up to 10¹⁰ or more, nearly all too low, as were all 7 at attractive centres.", "barriers": "Missed. The cross-sections' own had a value for only 11, which missed by 0.02 eV on average, or as much as their size. Of the 16 classical barriers on the curves, 8 were under 0.1 eV, and the rest were 0.12 to 2.3 eV. So a high barrier or a small cross-section here doesn't show that the real capture is slow."}, "known_error": "A random sample, of 69 levels of 25 defects, was repeated in HSE06 in a cell about twice as large, at one k-point. In gaps over 2 eV the levels moved by 0.3% of the gap on average, the relaxation energies by 1.5% of their mean and the barriers by 5% of theirs. In narrower gaps those were 1.3%, 7% and 27%, the last mostly in a few cases. Cross-sections typically moved under twofold, but at worst by over 10⁵ (in Ge). By the later, fuller set of those repeats, about one in nine distances between the minima, and one in seven Huang–Rhys factors, moved by 10% or more. Searching 26 crossings in all coordinates changed their barriers by about 20% of their mean, and lowered 5 by over 0.1 eV. In a small cell, VASP's HSE06 repeated 172 sums of the two relaxation energies to 0.3% of their mean in the wider gaps, and to 0.5% in the narrower. In one more it ended in another electronic state, and was 55% higher. A barrier that rests on an extended curve is rough. Searching 61 defects again, with three times the random moves, found a lower state at 7 of their 183 stable charges (4%).", "definitions": "Q is the mass-weighted distance along the straight line from the higher charge's minimum (x = 0) to the lower's (x = 1). A charge's relaxation energy is its energy at the other's structure above its own minimum. Its phonon energy is from the cell's curvature along Q about that minimum, and its Huang–Rhys factor counts the phonons in its relaxation. A barrier on the curves is the least classical energy at which the two states meet, with the carrier at its band's edge. Tunnelling or a crossing off the line can make a real activation energy far lower, and a repulsive centre's field adds to it. Marcus's is (released − λ)²/4λ, for the mean relaxation energy λ, where the two are within twofold. A capture is inverted if it releases more than the final charge's relaxation energy. Light's energies are vertical ones, between the level and that band's edge. They're given where they lie in the gap and both charges keep the carrier on the defect, and don't show that it glows. A width is at half height, for a Gaussian. It takes one vibration along the line for all those in the cell, and so is narrower than they would give wherever soft and stiff ones both take part. A cross-section is for direct capture by many phonons alone, into one final structure, and is the coefficient over √(3kT/m), with the density-of-states mass. It leaves out capture through excited or hydrogen-like states, other vibrations, Auger capture and light, so a real one can be far larger. The carrier is taken to be in its band, though many oxides trap holes by themselves. A host's atom between the sites, with an empty site beside it, has sometimes just swung aside by about 1 Å, with its bonds whole. A small v is a vacancy.", "notes_with_values_in_HSE06_unless_they_name_another_method": ["In this host HSE06 traps a hole with no defect, about 0.35 eV from its band's edge. So a defect binds one only by as much as its level is deeper than that.", "Some of these results are doubtful; see the notes after them."], "band_gap_eV": {"HSE06": 5.62, "DD-r²SCAN": 6.33, "HISS": 6.49, "r²SCAN": 4.47}, "level_above_valence_band_eV": {"HSE06": 4.42, "DD-r²SCAN": 4.88, "HISS": 5.52, "r²SCAN": 3.22}, "distance_between_the_minima_u½Å": {"HSE06": 5.66, "DD-r²SCAN": 5.69, "HISS": 5.64, "r²SCAN": 5.67}, "longest_move_of_an_atom_Å": {"HSE06": 0.95, "DD-r²SCAN": 0.95, "HISS": 0.95, "r²SCAN": 0.95}, "part_of_each_relaxation_energy_from_ions_beyond_the_cell_eV": 0.29, "states": [{"charge": 0, "net_spin_μB": 1, "structure_in_HSE06": "One H lies between the sites, with 1 O at 0.97 Å. One Ti lies on a 7-fold site of Hf, with 7 O at 2.05 to 2.34 Å and 1 H at 2.59 Å. Those two atoms are 2.59 Å apart.", "relaxation_energy_eV": {"HSE06": 3.92, "DD-r²SCAN": 4.08, "HISS": 4.72, "r²SCAN": 3.19}, "phonon_energy_meV": {"HSE06": 57, "DD-r²SCAN": 58, "HISS": 59, "r²SCAN": 55}, "Huang_Rhys_factor": {"HSE06": 67.0, "DD-r²SCAN": 69.0, "HISS": 78.0, "r²SCAN": 56.0}}, {"charge": -1, "net_spin_μB": 0, "structure_in_HSE06": "One H lies between the sites, with 1 Ti at 1.73 Å, 6 O at 2.02 to 2.38 Å and 1 Zr at 2.03 Å. One Ti lies 0.36 Å from a 7-fold site of Hf, with 1 H at 1.73 Å and 6 O at 1.91 to 2.22 Å. Those two atoms are 1.73 Å apart. Of the host's other atoms, these have drawn together: Zr–O from 3.23 to 2.47 Å.", "relaxation_is_a_rough_one_from_an_extended_curve_in": "r²SCAN", "relaxation_energy_eV": {"HSE06": 2.09, "DD-r²SCAN": 2.25, "HISS": 1.84, "r²SCAN": 2.83}, "phonon_energy_meV": {"HSE06": 51, "DD-r²SCAN": 51, "HISS": 53, "r²SCAN": 49}, "Huang_Rhys_factor": {"HSE06": 39.0, "DD-r²SCAN": 42.0, "HISS": 33.0, "r²SCAN": 55.0}}], "electron_capture": {"reaction": "Ti_Hf–H_i(0) + e⁻ → Ti_Hf–H_i(-1)", "centre": "neutral", "energy_released_eV": {"HSE06": 1.2, "DD-r²SCAN": 1.45, "HISS": 0.97, "r²SCAN": 1.24}, "barrier_rests_on_an_extended_curve_in": "DD-r²SCAN and r²SCAN", "barrier_on_the_curves_eV": {"DD-r²SCAN": "0.7 to 1.0, by where the extension begins"}, "Marcus's_barrier_eV": {"HSE06": 0.27, "DD-r²SCAN": 0.23, "r²SCAN": 0.26}, "absorbed_light_that_frees_the_carrier_eV": {"HSE06": 5.12, "DD-r²SCAN": 5.53, "HISS": 5.69, "r²SCAN": 4.43}, "direct_multiphonon_cross_section_at_300_K_cm²": {"HSE06": 1.3e-24, "HISS": 2.9e-24, "r²SCAN": "under 1e-24"}, "its_range_among_the_hybrids_in_decades": 0.3, "in_HSE06": {"coupling_eV_per_u½Å": 0.018, "coupling_taken_at": "Ti_Hf–H_i(-1)", "Sommerfeld_factor_at_300_K": 1.0, "coefficient_at_300_K_cm³_per_s": 1.2e-17, "cross_section_cm²": {"150 K": "under 1e-24", "450 K": 2.3e-21}}}, "hole_capture": {"reaction": "Ti_Hf–H_i(-1) + h⁺ → Ti_Hf–H_i(0)", "centre": "attractive", "energy_released_eV": {"HSE06": 4.42, "DD-r²SCAN": 4.88, "HISS": 5.52, "r²SCAN": 3.22}, "barrier_on_the_curves_eV": {"HSE06": 0.09, "r²SCAN": 0.0}, "Marcus's_barrier_eV": {"HSE06": 0.17, "DD-r²SCAN": 0.23, "r²SCAN": 0.0}, "emitted_light_eV": {"HSE06": 0.5, "DD-r²SCAN": 0.8, "HISS": 0.81}, "its_width_at_0_K_eV": {"DD-r²SCAN": 0.55, "HISS": 0.58}, "doubts_on_the_cross_section": "In HSE06, DD-r²SCAN and HISS the curves cross close to the minimum at which the coupling was taken, where a coupling that is linear in the move vanishes, so the cross-section may be off tenfold or more, mostly by being too small. An attractive centre often captures much faster through its hydrogen-like states.", "direct_multiphonon_cross_section_at_300_K_cm²": {"HSE06": 7.3e-16, "DD-r²SCAN": 8.6e-17, "HISS": 1.2e-16}, "its_range_among_the_hybrids_in_decades": 0.9, "in_HSE06": {"coupling_eV_per_u½Å": 0.037, "coupling_taken_at": "Ti_Hf–H_i(-1)", "Sommerfeld_factor_at_300_K": 9.0, "coefficient_at_300_K_cm³_per_s": 5.4e-09, "cross_section_cm²": {"150 K": 1e-15, "450 K": 7.2e-16}, "its_activation_energy_near_300_K_eV": 0.0}}, "agreement_between_methods": {"the_level_lies": {"in the gap's upper half": "HSE06, DD-r²SCAN, HISS and r²SCAN"}, "the_lower_barrier_on_the_curves_is": {"the hole's": "HSE06, HISS and r²SCAN"}, "the_electron's_capture_is": {"not inverted": "HSE06, DD-r²SCAN, HISS and r²SCAN"}, "the_hole's_capture_is": {"inverted": "HSE06, DD-r²SCAN, HISS and r²SCAN"}, "range_of_λ_among_the_hybrids_as_percent_of_its_mean": 9}, "atoms_in_HSE06": {"orbital_that_takes_the_carrier": "By Löwdin's projections at x = 0.5 and one k-point, which can make like atoms differ, it has 36% on Ti1 (mostly d), 16% on O1 (mostly p), 16% on H1 (mostly s) and 9% on Zr2 (mostly d), and 1% on the half of the atoms that is furthest from the defect.", "bonds_and_near_distances_that_change_most_Å_from_0_to_-1": ["O1–H1 0.967 → 2.016", "H1–Ti1 2.594 → 1.734", "Zr2–H1 2.886 → 2.033", "Zr3–O1 3.296 → 2.467", "Zr1–H1 2.410 → 3.067", "O9–Ti1 2.343 → 2.822"], "columns": "atom | place at x = 0, in Å from the defect's middle | move to x = 1, in Å | moments at x = 0 and 1, in μB | Bader charges likewise", "nearest_atoms": ["H1 | 1.26 -0.22 -0.19 | -0.50 0.25 0.77 | 0.00 0.00 | 0.57 -0.40", "Ti1 | -1.26 0.22 0.19 | 0.33 -0.13 0.07 | 0.88 0.00 | 2.12 2.31", "O1 | 0.57 -0.80 -0.54 | -0.29 -0.35 -0.45 | 0.01 0.00 | -1.31 -1.34", "O2 | 2.40 1.15 -1.16 | 0.00 0.02 -0.02 | 0.00 0.00 | -1.40 -1.40", "O3 | -2.12 -1.44 -0.65 | 0.01 0.10 0.16 | 0.02 0.00 | -1.37 -1.33", "O4 | -0.74 -0.78 1.91 | -0.01 -0.01 0.02 | 0.00 0.00 | -1.35 -1.30", "O5 | -2.65 1.18 1.38 | 0.06 -0.03 -0.09 | 0.02 0.00 | -1.37 -1.37", "O6 | -0.20 1.51 -1.17 | -0.03 -0.09 0.08 | 0.01 0.00 | -1.39 -1.37", "O7 | 0.00 1.58 1.39 | -0.06 0.14 0.07 | 0.01 0.00 | -1.37 -1.34", "O8 | 3.11 -1.50 -0.59 | -0.04 0.05 -0.04 | 0.00 0.00 | -1.39 -1.39", "O9 | -2.87 1.24 -1.17 | -0.08 0.09 -0.11 | 0.01 0.00 | -1.37 -1.34", "Zr1 | 1.05 0.26 -2.54 | -0.02 -0.08 0.07 | 0.00 0.00 | 2.72 2.74", "Hf1 | 1.44 -2.64 0.14 | -0.05 0.11 -0.04 | 0.00 0.00 | 2.77 2.78", "O10 | 2.62 1.18 1.35 | 0.04 0.05 0.01 | 0.00 0.00 | -1.40 -1.39", "Zr2 | 1.02 0.19 2.65 | 0.02 0.03 -0.07 | 0.00 0.00 | 2.74 2.68", "Zr3 | -1.59 -2.45 -2.40 | 0.12 0.12 0.14 | 0.01 0.00 | 2.74 2.74"]}, "curves_in_HSE06": {"columns": "x | Q in u½Å | the cell's energy in eV above its own minimum, of Ti_Hf–H_i(0) | of Ti_Hf–H_i(-1). Brackets mark a point that the curve leaves out, as one charge's electrons are changing their state there or before it, and a dash one that wasn't obtained.", "points": ["-0.70 | -3.94 | (2.587) | (4.388)", "-0.38 | -2.15 | 1.172 | 3.024", "-0.21 | -1.20 | 0.531 | 2.380", "-0.10 | -0.55 | 0.132 | 1.967", "0.00 | 0.00 | 0.000 | 1.800", "0.12 | 0.71 | 0.235 | 1.912", "0.25 | 1.41 | 0.876 | 2.149", "0.38 | 2.12 | 1.705 | 2.097", "0.50 | 2.83 | 2.286 | 1.698", "0.62 | 3.54 | 2.511 | 1.120", "0.75 | 4.24 | 2.747 | 0.553", "0.88 | 4.95 | 3.118 | 0.148", "1.00 | 5.66 | 3.633 | 0.000", "1.12 | 6.36 | 4.252 | 0.158", "1.24 | 7.01 | (4.911) | 0.609", "1.36 | 7.69 | – | 1.406", "1.48 | 8.39 | – | 2.605"]}, "host_crystal": {"primitive_cell_Å": ["0.0000 5.0511 0.0000", "-0.0077 0.0000 5.0781", "5.2654 0.0000 -0.0080"], "supercell_matrix": [[-2, 1, -1], [1, -2, -1], [-1, -2, 1]], "nearest_image_Å": 12.5, "means_over_directions_in_r²SCAN": {"optical_permittivity": 4.88, "static_permittivity": 23.6, "mean_longitudinal_optical_phonon_meV": 83}, "masses_of_one_band_and_valley_in_HSE06": {"electron": {"density_of_states": 1.8, "harmonic_mean": 1.8}, "hole": {"density_of_states": 2.5, "harmonic_mean": 1.7}}}, "notes_on_the_results": {"notes_with_values_in_HSE06_unless_they_name_another_method": ["This Ti_Hf–H_i(0) lies 0.23 eV above the lowest that was found at that charge, and so is metastable. The level between the two charges' lowest states is at 4.65 eV from the valence band's edge.", "Ti_Hf–H_i(-1) is never the lowest charge (a negative U), by at least 0.39 eV: 0 and -2 are equal at 4.26 eV from the valence band's edge.", "At the other charge's structure Ti_Hf–H_i(-1) has a lower electronic state than the one whose values are given: by 0.77 eV in HSE06 (net spin 2 μB), 1.05 eV in DD-r²SCAN (net spin 2 μB) and 0.93 eV in HISS (net spin 2 μB).", "In HSE06 and HISS a curve has a hump between the minima, so the straight line is a poor path, and its barriers, phonon energies and cross-sections may be far off.", "In DD-r²SCAN the carrier changes its orbital on the defect between the minima. The curves keep to one orbital, so barriers beyond that change are less sure.", "In DD-r²SCAN and r²SCAN an atom moves by over 0.6 Å, so one straight vibration describes the change only roughly."]}, "run_times": ["HSE06 relaxation and search for lower electronic states in our DFT code, 4 runs (145 atoms): 31 to 63 s each on one H100.", "HSE06 in our DFT code: both charges' relaxations, the points of both curves, and the searches for lower electronic states (145 atoms): 327 s on one H100.", "HSE06 relaxation of the perfect supercell, and band edges in the primitive cell, in our DFT code (144 atoms): 24 s on one H200.", "HSE06 electron–phonon couplings with the band edges in our DFT code (145 atoms): 61 s on one H100.", "DD-r²SCAN in our DFT code: both charges' relaxations, the points of both curves, and the searches for lower electronic states (145 atoms): 399 s on one H100.", "DD-r²SCAN relaxation of the perfect supercell, and band edges in the primitive cell, in our DFT code (144 atoms): 24 s on one H200.", "HISS in our DFT code: both charges' relaxations, the points of both curves, and the searches for lower electronic states (145 atoms): 480 s on one H100.", "HISS relaxation of the perfect supercell, and band edges in the primitive cell, in our DFT code (144 atoms): 34 s on one H200.", "r²SCAN in our DFT code: both charges' relaxations, the points of both curves, and the searches for lower electronic states (145 atoms): 1,331 s on 32 vCPUs (Intel Xeon 6975P-C).", "r²SCAN relaxation of the perfect supercell, and band edges in the primitive cell, in our DFT code (144 atoms): 17 s on 32 vCPUs (AMD EPYC)."]}